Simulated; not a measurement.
{"formula": "Pd2Bi2Te", "space_group": "Cmc2_1", "property": "orbital make-up of the electronic states", "method": {"name": "r²SCAN, with Löwdin's projections of the states", "program": "our DFT code", "known_error": "In our tests on 61 crystals, our DFT code and VASP agreed within 0.05 eV on a centre and 1 point on a share nine times in ten, but another choice of orbitals often changes a share by 10 to 60% of itself, and typically moves a centre by 0.1 eV, or by 0.3 for an early metal's d and 0.7 for a metal's p."}, "notes": ["Our DFT code projects the states on free atoms' orbitals, made orthogonal by Löwdin's method, and our own script averages over energy, so counts and shares are approximate.", "A shell's centre is the mean energy of the middle 80% of its filled states, over all its element's atoms, and its marks are the means around their 10% and 90% points. Its count includes its share of the bonds, so a formally empty shell has one too.", "Energies are from the Fermi level, and states are counted down to −12 eV, or −17 for Bi 6s, Bi 6p, Te 5s and Te 5p. A shell may have gaps between its marks, so its centre is a mean and needn't be a level. Weight in a distant band can pull a mark far out, and the centre too.", "Densities of states are of both spins, and are converged to about 5%, except beside narrow peaks and in dips. Those at the Fermi level are averaged over about 0.1 eV, so beside a steep edge they take in its tail.", "The rest of the states lies in shells that aren't named, such as most elements' outer s, or in no orbital, as between the atoms. Most metals' empty p shells aren't projected on, so their neighbours' counts and shares take in part of that weight.", "These states are calculated without spin–orbit coupling, which would split Bi 6p and Te 5p."], "structure": {"cell": {"a": 4.283, "b": 20.166, "c": 5.521}, "sites": [["Pd", "4a", 0, 0.1284, 0], ["Pd", "4a", 0, 0.3264, 0.1899], ["Bi", "4a", 0, 0.2716, 0.7041], ["Bi", "4a", 0, 0.4589, 0.4839], ["Te", "4a", 0, 0.107, 0.4916]], "relaxed_in": "r²SCAN", "starting_structure": "a calculated one from the Alexandria database"}, "values": {"filled_shells": {"Pd 4d": {"electrons_per_atom": 9.3, "centre_eV": -3.15, "lower_mark_eV": -4.8, "upper_mark_eV": -1.7}, "Bi 6s": {"electrons_per_atom": 1.9, "centre_eV": -10.94, "lower_mark_eV": -12.5, "upper_mark_eV": -5.1}, "Bi 6p": {"electrons_per_atom": 3.0, "centre_eV": -3.17, "lower_mark_eV": -6.4, "upper_mark_eV": -0.6}, "Te 5s": {"electrons_per_atom": 1.9, "centre_eV": -11.68, "lower_mark_eV": -12.8, "upper_mark_eV": -6.0}, "Te 5p": {"electrons_per_atom": 4.2, "centre_eV": -3.52, "lower_mark_eV": -5.7, "upper_mark_eV": -0.8}}, "states_at_the_fermi_level_per_eV_per_atom": 0.39, "mean_states_per_eV_per_atom_in_ranges_from_the_fermi_level": {"−1.5 to 0 eV": 0.56, "−0.3 to 0 eV": 0.42, "0 to 0.3 eV": 0.37, "0 to 1.5 eV": 0.42}, "shares_at_the_fermi_level_percent": {"Bi 6p": 45, "Pd 4d": 22, "Te 5p": 21, "Bi 6s": 4, "Te 5s": 2, "the rest": 7}, "states_at_the_fermi_level_per_eV_per_atom_of_its_element": {"Pd 4d": 0.21, "Bi 6s": 0.035, "Bi 6p": 0.43, "Te 5s": 0.039, "Te 5p": 0.41}}, "ground_state": {"method": "r²SCAN", "program": "our DFT code", "energy_above_hull_meV_per_atom": 88, "magnetic_order": "none"}, "notes_on_the_results": {"notes": ["Within 1.5 eV of the Fermi level the density of states, per eV and atom and averaged over about 0.1 eV, is highest (0.76) at −1.45 eV. Within 1.5 eV of the Fermi level it is lowest (0.36) at +0.10 eV."]}, "run_times": {"this_property": ["Our DFT code, r²SCAN single point with density of states (10 atoms, 567 k-points, 3,072-point k-mesh for the density of states): 97 s on 16 vCPUs (AMD EPYC)."]}}